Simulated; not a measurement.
{"formula": "Ti2NbCu2Zn5", "space_group": "P4/mbm", "property": "orbital make-up of the electronic states", "method": {"name": "r²SCAN, with Löwdin's projections of the states", "program": "our DFT code", "known_error": "In our tests on 61 crystals, our DFT code and VASP agreed within 0.05 eV on a centre and 1 point on a share nine times in ten, but another choice of orbitals often changes a share by 10 to 60% of itself, and typically moves a centre by 0.1 eV, or by 0.3 for an early metal's d and 0.7 for a metal's p."}, "notes": ["Our DFT code projects the states on free atoms' orbitals, made orthogonal by Löwdin's method, and our own script averages over energy, so counts and shares are approximate.", "A shell's centre is the mean energy of the middle 80% of its filled states, over all its element's atoms, and its marks are the means around their 10% and 90% points. Its count includes its share of the bonds, so a formally empty shell has one too.", "In our tests against measurement (in arXiv:1505.05245 and arXiv:2007.11150), r²SCAN put the d states of Zn and Cd 1.6 to 3.2 eV too high.", "Energies are from the Fermi level, and states are counted down to −12 eV, or −17 for Ti 3d, Nb 4d and Zn 3d. A shell may have gaps between its marks, so its centre is a mean and needn't be a level. Weight in a distant band can pull a mark far out, and the centre too.", "Densities of states are of both spins, and are converged to about 5%, except beside narrow peaks and in dips. Those at the Fermi level are averaged over about 0.1 eV, so beside a steep edge they take in its tail.", "The rest of the states lies in shells that aren't named, such as most elements' outer s, or in no orbital, as between the atoms. Most metals' empty p shells aren't projected on, so their neighbours' counts and shares take in part of that weight."], "structure": {"cell": {"a": 8.435, "c": 4.045}, "sites": [["Ti", "4g", 0.1797, 0.6797, 0], ["Nb", "2a", 0, 0, 0], ["Cu", "4g", 0.3836, 0.8836, 0], ["Zn", "2c", 0, 0.5, 0.5], ["Zn", "8j", 0.062, 0.2097, 0.5]], "relaxed_in": "r²SCAN", "starting_structure": "a calculated one from the Alexandria database"}, "values": {"filled_shells": {"Ti 3d": {"electrons_per_atom": 3.1, "centre_eV": -1.67, "lower_mark_eV": -5.0, "upper_mark_eV": -0.3}, "Nb 4d": {"electrons_per_atom": 5.0, "centre_eV": -1.9, "lower_mark_eV": -5.4, "upper_mark_eV": -0.5}, "Cu 3d": {"electrons_per_atom": 9.7, "centre_eV": -3.99, "lower_mark_eV": -4.8, "upper_mark_eV": -3.2}, "Zn 3d": {"electrons_per_atom": 9.9, "centre_eV": -7.55, "lower_mark_eV": -8.1, "upper_mark_eV": -7.0}}, "states_at_the_fermi_level_per_eV_per_atom": 0.45, "mean_states_per_eV_per_atom_in_ranges_from_the_fermi_level": {"−1.5 to 0 eV": 0.58, "−0.3 to 0 eV": 0.45, "0 to 0.3 eV": 0.36, "0 to 1.5 eV": 0.75}, "shares_at_the_fermi_level_percent": {"Ti 3d": 54, "Nb 4d": 19, "Cu 3d": 5, "Zn 3d": 2, "the rest": 20}, "states_at_the_fermi_level_per_eV_per_atom_of_its_element": {"Ti 3d": 1.21, "Nb 4d": 0.85, "Cu 3d": 0.1, "Zn 3d": 0.014}}, "ground_state": {"method": "r²SCAN", "program": "our DFT code", "energy_above_hull_meV_per_atom": 86, "magnetic_order": "none"}, "notes_on_the_results": {"notes": ["Within 1.5 eV of the Fermi level the density of states, per eV and atom and averaged over about 0.1 eV, is highest (1.18) at +1.10 eV. Within 1.5 eV of the Fermi level it is lowest (0.31) at +0.25 eV."]}, "run_times": {"this_property": ["Our DFT code, r²SCAN single point with density of states (20 atoms, 225 k-points, 1,024-point k-mesh for the density of states): 72 s on 16 vCPUs (Intel Xeon)."]}}